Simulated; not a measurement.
{"formula": "Pd2Pt3Ag", "space_group": "P4/mmm", "property": "Bader charges", "method": {"name": "r²SCAN, with Bader's analysis of the density", "program": "our DFT code", "known_error": "In our tests on over 100 crystals, our DFT code's and VASP's mean charges of an element differed by 0.01 e in the median, and by about 0.3 e at most, in perchlorates, where our DFT code's match a calculation with all the electrons."}, "notes": ["Sites are numbered by element in the order of the structure's list, and are given only where an element's atoms differ by 0.05 e or more.", "A Bader charge is not an oxidation state: in a salt it's usually smaller, and in an alloy it also counts how the atoms share the space.", "Our own script averages the atoms' charges, and gives any maximum of the density on a bond between two like atoms of a non-metal or metalloid to those atoms.", "Electrons between the atoms, as in an electride, count as an atom's unless the density has a maximum there.", "The values leave out spin–orbit coupling.", "The remaining notes are on the crystal's structure and ground state.", "The magnetic orders were compared without spin–orbit coupling, which is strong on Pt, and can change which is lowest."], "caution": "The crystal's structure or ground state is in some doubt; see the notes after the results.", "values": {"mean_charges_e": {"Pd": 0.15, "Pt": -0.18, "Ag": 0.25}, "charges_of_unlike_sites_e": {"Pt1": -0.13, "Pt2": -0.21}, "mean_basin_volumes_Å3": {"Pd": 13.9, "Pt": 16.8, "Ag": 14.6}}, "structure": {"cell": {"a": 2.768, "c": 12.099}, "sites": [["Pd", "2g", 0, 0, 0.1626], ["Pt", "1c", 0.5, 0.5, 0], ["Pt", "2h", 0.5, 0.5, 0.3249], ["Ag", "1b", 0, 0, 0.5]], "relaxed_in": "r²SCAN", "starting_structure": "a calculated one from the Alexandria database"}, "ground_state": {"method": "r²SCAN", "program": "our DFT code", "energy_above_hull_meV_per_atom": 38, "magnetic_order": "ferromagnetic", "kind_of_order_is_decided_in_this_method": false}, "notes_on_the_results": {"notes": ["The remaining notes are on the crystal's structure and ground state.", "The magnetic order is undecided, since the lowest states are too close to rank with confidence. DFT often gives a metal weak moments that the real one lacks, so this one's may not be real.", "Spin–orbit coupling takes the ground state's density of states at the Fermi level from 1.13 to 1.39 per eV per atom. So large a change may come from a sharp peak, and is then unreliable.", "Spin–orbit coupling takes the ground state's largest spin moment from 0.42 to 0.21 μB."]}, "run_times": {"this_property": ["Our DFT code, r²SCAN single point with Bader charges (6 atoms, 900 k-points, spin-polarised): 37 s on 4 vCPUs (AMD EPYC)."]}}